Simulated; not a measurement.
{"formula": "Cu2Ga2SeS3", "space_group": "C2", "property": "Bader charges", "method": {"name": "r²SCAN, with Bader's analysis of the density", "program": "our DFT code", "known_error": "In our tests on over 100 crystals, our DFT code's and VASP's mean charges of an element differed by 0.01 e in the median, and by about 0.3 e at most, in perchlorates, where our DFT code's match a calculation with all the electrons."}, "notes": ["A Bader charge is not an oxidation state: in a salt it's usually smaller, and in an alloy it also counts how the atoms share the space.", "Our own script averages the atoms' charges, and gives any maximum of the density on a bond between two like atoms of a non-metal or metalloid to those atoms.", "The remaining notes are on the crystal's structure and ground state.", "r²SCAN puts Cu's and Ag's filled d levels too high, so such a compound's gap is typically 0.6 to 1.1 eV too narrow, and can close."], "structure": {"cell": {"a": 11.927, "b": 5.38, "c": 5.398, "beta": 116.68}, "sites": [["Cu", "4c", 0.1324, 0, 0.868], ["Ga", "4c", 0.1267, 0.4803, 0.3825], ["Se", "2a", 0, 0.7442, 0], ["S", "2b", 0, 0.2351, 0.5], ["S", "4c", 0.2498, 0.2353, 0.2522]], "relaxed_in": "r²SCAN", "starting_structure": "a calculated one from the Open Quantum Materials Database"}, "values": {"mean_charges_e": {"Cu": 0.51, "Ga": 1.24, "Se": -0.75, "S": -0.91}, "mean_basin_volumes_Å3": {"Cu": 14.1, "Ga": 13.0, "Se": 27.7, "S": 24.3}}, "ground_state": {"method": "r²SCAN", "program": "our DFT code", "energy_above_hull_meV_per_atom": 5, "magnetic_order": "none"}, "run_times": {"this_property": ["Our DFT code, r²SCAN single point with Bader charges (8 atoms, 245 k-points): 14 s on 4 vCPUs (AMD EPYC)."]}}